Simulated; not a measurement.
{"formula": "YbBi2O4I", "space_group": "P4/mmm", "property": "orbital make-up of the electronic states", "method": {"name": "r²SCAN, with Löwdin's projections of the states", "program": "our DFT code", "known_error": "In our tests on 61 crystals, our DFT code and VASP agreed within 0.05 eV on a centre and 1 point on a share nine times in ten, but another choice of orbitals often changes a share by 10 to 60% of itself, and typically moves a centre by 0.1 eV, or by 0.3 for an early metal's d and 0.7 for a metal's p."}, "notes": ["Our DFT code projects the states on free atoms' orbitals, made orthogonal by Löwdin's method, and our own script averages over energy, so counts and shares are approximate.", "A shell's centre is the mean energy of the middle 80% of its filled states, over all its element's atoms, and its marks are the means around their 10% and 90% points. Its count includes its share of the bonds, so a formally empty shell has one too.", "What a shell has below the lowest energy that is counted, as in the 2s bands of N, O and F, is left out, so its count can be short.", "Energies are from the valence-band top, and states are counted down to −12 eV, or −17 for Bi 6s. A shell may have gaps between its marks, so its centre is a mean and needn't be a level. Weight in a distant band can pull a mark far out, and the centre too.", "The shares of the highest filled and the lowest empty state are means over any states that are degenerate with them. Those within 0.3 eV can differ, since a flatter band nearby can outweigh that state.", "The rest of the states lies in shells that aren't named, such as most elements' outer s, or in no orbital, as between the atoms. Most metals' empty p shells aren't projected on, so their neighbours' counts and shares take in part of that weight.", "The d shell of Yb is wide enough to take in part of the neighbours' states, so its weight in the filled states can be too high.", "These states are calculated without spin–orbit coupling, which would split Bi 6p, I 5p and Yb 4f.", "The remaining notes are on the crystal's structure and ground state.", "r²SCAN binds trivalent Yb too weakly, by about 0.6 eV for each Yb atom beyond its usual error, and divalent YbCl₂ by 0.4, in our tests against measurement. It also puts Yb's filled 4f levels too high, which narrows the gap of a compound of divalent Yb or closes it.", "Beside the open 4f shell of trivalent Ce, Eu or Yb, the gap in r²SCAN usually opens at the 4f levels, and was 4 to 8 times too narrow in our tests on five oxides.", "With spin–orbit coupling a gap in r²SCAN is usually too narrow, so it needn't be nearer the real one than the gap without.", "r²SCAN can choose the wrong magnetic order, or give one to a crystal that really has none."], "values": {"filled_shells": {"Yb 5d": {"electrons_per_atom": 1.1, "centre_eV": -3.63, "lower_mark_eV": -7.4, "upper_mark_eV": -1.6}, "Yb 4f": {"electrons_per_atom": 13.1, "centre_eV": -1.71, "lower_mark_eV": -2.7, "upper_mark_eV": -0.7}, "Bi 6s": {"electrons_per_atom": 1.7, "centre_eV": -8.65, "lower_mark_eV": -10.5, "upper_mark_eV": -1.6}, "Bi 6p": {"electrons_per_atom": 1.5, "centre_eV": -3.8, "lower_mark_eV": -5.2, "upper_mark_eV": -1.6}, "O 2p": {"electrons_per_atom": 5.0, "centre_eV": -2.87, "lower_mark_eV": -5.3, "upper_mark_eV": -1.2}, "I 5p": {"electrons_per_atom": 5.4, "centre_eV": -1.56, "lower_mark_eV": -3.6, "upper_mark_eV": -0.4}}, "shares_within_0.3_eV_of_the_valence_band_top_percent": {"I 5p": 63, "O 2p": 23, "Yb 4f": 6, "Bi 6s": 5, "Bi 6p": 1, "the rest": 1}, "shares_within_0.3_eV_of_the_conduction_band_bottom_percent": {"Yb 4f": 88, "O 2p": 10, "Bi 6p": 1, "the rest": 1}, "shares_of_the_highest_filled_state_percent": {"I 5p": 99, "the rest": 1}, "shares_of_the_lowest_empty_state_percent": {"Yb 4f": 91, "O 2p": 7, "Bi 6p": 1, "the rest": 1}}, "structure": {"cell": {"a": 3.885, "c": 9.668}, "sites": [["Yb", "1a", 0, 0, 0], ["Bi", "2h", 0.5, 0.5, 0.2532], ["O", "4i", 0, 0.5, 0.1393], ["I", "1b", 0, 0, 0.5]], "relaxed_in": "r²SCAN", "starting_structure": "a measured one from the Crystallography Open Database"}, "ground_state": {"method": "r²SCAN", "program": "our DFT code", "energy_above_hull_meV_per_atom": 0, "magnetic_order": "antiferromagnetic"}, "run_times": {"this_property": ["Our DFT code, r²SCAN single point with density of states (16 atoms, 128 k-points, 896-point k-mesh for the density of states, spin-polarised): 51 s on 16 vCPUs (AMD EPYC)."]}}